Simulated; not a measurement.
{"formula": "Nb12Al3Sn", "space_group": "Pmmm", "property": "orbital make-up of the electronic states", "method": {"name": "r²SCAN, with Löwdin's projections of the states", "program": "our DFT code", "known_error": "In our tests on 61 crystals, our DFT code and VASP agreed within 0.05 eV on a centre and 1 point on a share nine times in ten, but another choice of orbitals often changes a share by 10 to 60% of itself, and typically moves a centre by 0.1 eV, or by 0.3 for an early metal's d and 0.7 for a metal's p."}, "notes": ["Our DFT code projects the states on free atoms' orbitals, made orthogonal by Löwdin's method, and our own script averages over energy, so counts and shares are approximate.", "A shell's centre is the mean energy of the middle 80% of its filled states, over all its element's atoms, and its marks are the means around their 10% and 90% points. Its count includes its share of the bonds, so a formally empty shell has one too.", "Energies are from the Fermi level, and states are counted down to −17 eV. A shell may have gaps between its marks, so its centre is a mean and needn't be a level. Weight in a distant band can pull a mark far out, and the centre too.", "Densities of states are of both spins, and are converged to about 5%, except beside narrow peaks and in dips. Those at the Fermi level are averaged over about 0.1 eV, so beside a steep edge they take in its tail.", "The rest of the states lies in shells that aren't named, such as most elements' outer s, or in no orbital, as between the atoms. Most metals' empty p shells aren't projected on, so their neighbours' counts and shares take in part of that weight.", "These states are calculated without spin–orbit coupling, which would split Sn 5p."], "values": {"filled_shells": {"Nb 4d": {"electrons_per_atom": 4.3, "centre_eV": -1.82, "lower_mark_eV": -3.9, "upper_mark_eV": -0.3}, "Al 3p": {"electrons_per_atom": 2.2, "centre_eV": -2.46, "lower_mark_eV": -4.2, "upper_mark_eV": -0.7}, "Sn 5s": {"electrons_per_atom": 1.2, "centre_eV": -8.41, "lower_mark_eV": -8.9, "upper_mark_eV": -5.2}, "Sn 5p": {"electrons_per_atom": 2.8, "centre_eV": -3.22, "lower_mark_eV": -4.5, "upper_mark_eV": -1.0}}, "states_at_the_fermi_level_per_eV_per_atom": 1.32, "mean_states_per_eV_per_atom_in_ranges_from_the_fermi_level": {"−1.5 to 0 eV": 0.98, "−0.3 to 0 eV": 1.16, "0 to 0.3 eV": 1.23, "0 to 1.5 eV": 0.59}, "shares_at_the_fermi_level_percent": {"Nb 4d": 82, "Al 3p": 6, "Sn 5p": 2, "the rest": 9}, "states_at_the_fermi_level_per_eV_per_atom_of_its_element": {"Nb 4d": 1.45, "Al 3p": 0.44, "Sn 5s": 0.031, "Sn 5p": 0.4}}, "structure": {"cell": {"a": 5.208, "b": 5.239, "c": 10.401}, "sites": [["Nb", "2i", 0.2601, 0, 0], ["Nb", "2j", 0.2391, 0, 0.5], ["Nb", "2r", 0, 0.5, 0.1243], ["Nb", "2r", 0, 0.5, 0.3677], ["Nb", "4v", 0.5, 0.2443, 0.2429], ["Al", "1f", 0.5, 0.5, 0], ["Al", "2q", 0, 0, 0.2506], ["Sn", "1h", 0.5, 0.5, 0.5]], "relaxed_in": "r²SCAN", "starting_structure": "a calculated one from the Alexandria database"}, "ground_state": {"method": "r²SCAN", "program": "our DFT code", "energy_above_hull_meV_per_atom": 28, "magnetic_order": "none"}, "notes_on_the_results": {"notes": ["Within 1.5 eV of the Fermi level the density of states, per eV and atom and averaged over about 0.1 eV, is highest (1.40) at −0.50 eV. It stays above half of that from −0.72 to +0.38 eV. Within 1.5 eV of the Fermi level it is lowest (0.27) at +0.60 eV."]}, "run_times": {"this_property": ["Our DFT code, r²SCAN single point with density of states (16 atoms, 196 k-points, 1,183-point k-mesh for the density of states): 33 s on 16 vCPUs (AMD EPYC)."]}}